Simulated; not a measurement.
{"formula": "Ag4GeO5", "space_group": "I4", "property": "band gap", "method": {"name": "HSE06, without phonons or spin–orbit coupling, but for the values that name the coupling", "program": "dft", "known_error": "In our one test on a compound with trivalent Cu, Ag or Au, the mixed-valent AgO, HSE06's gap was a few tenths of an eV narrower than the measured one, though it often overstates other metals' gaps between d levels."}, "notes": ["HSE06's band edges were sought on its k-mesh, at points where the ground state's bands lie at or near their edges, and where its own levels pointed to a narrower gap. So a place that symmetry doesn't fix is usually taken from those bands, and is only rough.", "The change that spin–orbit coupling makes to the gap is from HSE06 made self-consistent with it.", "Coordinates of k are in the reciprocal axes of the conventional cell."], "values": {"band_gap_eV": 0.55, "gap_type": "indirect", "valence_top_at": "near k = (0.4, 0.4, 0.4)", "conduction_bottom_at": "Γ", "least_direct_gap_eV": 0.7, "least_direct_gap_at": "Γ", "band_gap_with_spin_orbit_eV": 0.51, "valence_top_with_spin_orbit_at": "near k = (0.49, 0.5, 0.39)", "least_direct_gap_with_spin_orbit_eV": 0.64}, "structure": {"cell": {"a": 6.914, "c": 5.426}, "sites": [["Ag", "8c", 0.0944, 0.3121, 0], ["Ge", "2a", 0, 0, 0.435], ["O", "2a", 0, 0, 0.0993], ["O", "8c", 0.0887, 0.2474, 0.5086]], "relaxed_in": "r²SCAN", "starting_structure": "a calculated one from the Alexandria database"}, "ground_state": {"method": "r²SCAN", "program": "dft", "energy_above_hull_meV_per_atom": 80, "band_gap_eV": 0.16, "magnetic_order": "none"}, "notes_on_the_results": {"notes": ["In hindsight, the test on AgO probably shows no error of HSE06's."]}, "run_times": {"this_property": ["HSE06 single point with band energies, 3 runs (10 atoms, 5×5×5 k-mesh): from 15 s (bands at 1 k-point) to 27 s (bands at 7 k-points) on 16 vCPUs (AMD EPYC), summing to 64 s.", "HSE06 single point (10 atoms, 5×5×5 k-mesh): 26 s on 16 vCPUs (AMD EPYC).", "r²SCAN+SOC single point with band energies (10 atoms, 96 k-points, with a search for the band edges over many further k-points): 10 s on 16 vCPUs (AMD EPYC).", "HSE06+SOC single point with band energies, 3 runs (10 atoms, 5×5×5 k-mesh): from 2.8 min (bands at 1 k-point) to 3.9 min (bands at 3 k-points) on 16 vCPUs, summing to 9.7 min.", "Together these used 3.0 vCPU-hours."]}}